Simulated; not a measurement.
{"formula": "Sr4BiSbO", "space_group": "Cmcm", "property": "effective masses", "method": {"name": "r²SCAN+rVV10 without spin–orbit coupling or phonons, as the bare bands' conductivity masses, averaged over each edge's carriers at 300 K", "program": "The DFT code and BoltzTraP2 26.3.1", "known_error": "Without spin–orbit coupling, masses in compounds of Tl, Pb, Bi, Po or At can be far off, and in our tests on two lead chalcogenides were about four times the measured ones or more."}, "notes": ["A carrier's mass is the harmonic mean over directions.", "The distance to the next band is the least at one k-point, among the states within 0.1 eV of the edge.", "Spin–orbit coupling on its heavy atoms can change the masses markedly.", "Coordinates of k are in the reciprocal axes of the conventional cell.", "The remaining notes are on the crystal's structure and ground state.", "Without spin–orbit coupling, the gap in r²SCAN+rVV10 of a compound of Pb, Bi or Po can be far wider than the real one, as it is in PbTe and Bi₂Te₃.", "With spin–orbit coupling a gap in r²SCAN+rVV10 is usually too narrow, so it needn't be nearer the real one than the gap without."], "values": {"electron_mass_mₑ": 0.26, "electron_masses_by_direction_mₑ": {"along a": 0.19, "along c": 0.19, "along b": 0.9}, "electron_density_of_states_mass_mₑ": 0.3, "effective_density_of_conduction_states_at_300_K_per_cm3": 4.2e+18, "conduction_bottom_at": "zone-boundary point k = (0, 1, 0)", "distance_to_the_next_conduction_band_eV": 0.36, "hole_mass_mₑ": 0.46, "hole_masses_by_direction_mₑ": {"along a": 0.34, "along c": 0.34, "along b": 1.5}, "hole_density_of_states_mass_mₑ": 0.7, "effective_density_of_valence_states_at_300_K_per_cm3": 1.5e+19, "valence_top_at": "Γ", "distance_to_the_next_valence_band_eV": 0.0}, "structure": {"cell": {"a": 7.036, "b": 17.355, "c": 7.04}, "sites": [["Sr", "4c", 0, 0.079, 0.25], ["Sr", "4c", 0, 0.4147, 0.25], ["Sr", "8d", 0.25, 0.25, 0], ["Bi", "4c", 0, 0.6101, 0.25], ["Sb", "4c", 0, 0.887, 0.25], ["O", "4c", 0, 0.2545, 0.25]], "relaxed_in": "r²SCAN+rVV10", "starting_structure": "a calculated one from the Alexandria database"}, "ground_state": {"method": "r²SCAN+rVV10", "program": "dft", "energy_above_hull_meV_per_atom": 1, "magnetic_order": "none"}, "run_times": {"this_property": ["r²SCAN+rVV10 single point with band energies, 6 runs (14 atoms, 24 k-points): from 9 s (bands at 27 k-points) to 25 s (bands at 320 k-points) on 16 vCPUs (AMD EPYC), summing to 1.7 min.", "BoltzTraP2, band interpolation and Boltzmann transport (14 atoms, 5 bands, 540 irreducible k-points): 12 s on 4 vCPUs (AMD EPYC).", "Together these used 29 vCPU-minutes."]}}